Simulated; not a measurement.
{"material": "amorphous Mg₅₆Si₃₈Al₆ oxide", "family": "silicate, aluminate and oxynitride glasses", "design": {"Al": 6, "Mg": 56, "Sr": 0, "La": 0, "Y": 0, "Sc": 0, "Ta": 0, "Ti": 0, "nitrogen": 0}, "nominal_atomic_percent": {"Mg": 23.24, "Si": 15.77, "Al": 2.49, "O": 58.51}, "method": "A learned potential (a NEP fitted to r²SCAN) cooled 16 melts of about 400 atoms from 3804 K at 7 K/ps in LAMMPS. Anions were kept from pairing in the melts, and any percentage of N in the name is of the anions. The densities and neighbours are the potential's, at 300 K, over the 16 that stayed amorphous. The mean coordination counts the anions around a cation, which lie within 2.4 Å of Al, 2.7 Å of Mg and 2.1 Å of Si. The neighbours are counted in the same way. The rest are means over small cells, which the potential quenched faster. r²SCAN in the DFT code relaxed the atoms without spin, in a cell whose volume the potential had set, and HSE06 was run on the result. A gap lies between a cell's highest filled and lowest empty levels at Γ, so tail and defect states count. The formation energy is from the elements' crystals and O₂ and N₂ molecules, with no correction. The quench is many orders of magnitude faster than any real melt's, and the glass has no hydrogen or pores, so a deposited film may be denser or lighter. This composition may crystallise or unmix when it is really melted.", "check_against_measurements": {"summary": "This method's density was compared with 56 measurements on bulk silicate, aluminate and oxynitride glasses, of which 23 were new after the potential's last refit. It was 4% low on average and 11% low at worst, in the only glass with Ta, and a change between two glasses was off by 3.7% (root mean square). Only one glass had Ti, and every one with nitrogen also had Mg, Sr, Sc, Y or La. The number density is the same quantity over the known mean mass, so it has the same errors. No deposited film was compared, and nor was any gap, formation energy or coordination number.", "properties": {"density": {"bar": "met", "least_change_taken_as_resolved": "8%"}, "number density": {"bar": "met", "least_change_taken_as_resolved": "8%"}}}, "density_g_per_cm3": {"mean": 2.731, "standard_error": 0.008}, "atoms_per_nm3": {"mean": 81.791, "standard_error": 0.235}, "mean_coordination": {"mean": 4.511, "standard_error": 0.011}, "formation_energy_ev_per_atom": {"mean": -2.934, "standard_error": 0.003}, "r2scan_gap_ev": {"mean": 4.092, "standard_error": 0.063}, "hse06_gap_ev": {"mean": 5.166, "standard_error": 0.067}, "each_glass_density_g_per_cm3": [2.717, 2.707, 2.764, 2.782, 2.703, 2.723, 2.776, 2.749, 2.759, 2.712, 2.73, 2.71, 2.67, 2.76, 2.736, 2.698], "neighbours": {"Al": {"O": {"number": 4.175, "distance_angstrom": 1.789}}, "Mg": {"O": {"number": 4.891, "distance_angstrom": 2.092}}, "Si": {"O": {"number": 4.003, "distance_angstrom": 1.636}}}, "small_cells": {"asked": 6, "relaxed": 6, "with_hse06": 6, "whose_relaxation_ended_early": 0, "with_crystalline_order": 0}, "run_times": ["a learned potential's quench at 7 K/ps in LAMMPS, 4 melts to a run, 4 runs (400 atoms): 3,497 to 3,622 s each on 4 vCPUs (Intel Xeon).", "a learned potential's quench of 6 small cells in LAMMPS (82 atoms): 216 s on 4 vCPUs (Intel Xeon).", "r²SCAN relaxation, 6 runs (82 atoms): 10 to 31 s each on 16 vCPUs (AMD EPYC, Intel Xeon).", "r²SCAN single point, 6 runs (82 atoms): 5 to 11 s each on 16 vCPUs (AMD EPYC, Intel Xeon).", "HSE06 single point, 6 runs (82 atoms): 15 to 25 s each on 16 vCPUs (AMD EPYC, Intel Xeon)."]}